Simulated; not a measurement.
{"formula": "AgMnCl4", "space_group": "C2/c", "property": "band gap", "method": {"name": "HSE06, without phonons or spin–orbit coupling", "program": "dft", "known_error": "In our tests on 44 magnetic insulators of 3d metals, HSE06 missed the measured gap, mostly an edge of absorption, by 0.7 eV on average, and was usually too wide."}, "notes": ["Whether the gap is direct is judged in the zone of the magnetic cell, which is twice as large as the crystal's primitive cell and folds its bands.", "HSE06 can hold up moments and open a false gap in a compound that is really a metal, as many with one d electron or a mixed valence are.", "The remaining notes are on the crystal's structure and ground state.", "r²SCAN+U+rVV10 can choose the wrong magnetic order, or give one to a crystal that really has none."], "values": {"band_gap_eV": 1.29, "gap_type": "indirect", "least_direct_gap_eV": 1.4, "sizes_of_the_largest_moments_within_atomic_spheres_μB": {"Mn": 3.79}}, "structure": {"cell": {"a": 15.258, "b": 3.704, "c": 11.588, "beta": 123.05}, "sites": [["Ag", "4e", 0, 0.2098, 0.25], ["Mn", "4c", 0.25, 0.25, 0], ["Cl", "8f", 0.0841, 0.2524, 0.9596], ["Cl", "8f", 0.1987, 0.3249, 0.3278]], "relaxed_in": "r²SCAN+U+rVV10 (U = 1.7 eV on Mn)", "starting_structure": "a calculated one from the Alexandria database"}, "ground_state": {"method": "r²SCAN+U+rVV10", "program": "dft", "energy_above_hull_meV_per_atom": 38, "band_gap_eV": 0.26, "magnetic_order": "antiferromagnetic"}, "run_times": {"this_property": ["HSE06 single point with band energies, 2 runs (24 atoms, 18 k-points, spin-polarised): 61 s (bands at 8 k-points) and 1.8 min (bands at 7 k-points) on 32 vCPUs (AMD EPYC)."]}}